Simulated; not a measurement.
{"formula": "Zn2SeS", "space_group": "P3m1", "property": "vacancy", "of": {"defect": "Se vacancy", "charge": 0}, "method": {"name": "r²SCAN supercell, relaxed in a fixed cell", "program": "dft", "known_error": "In 25 pure metals the vacancy's energy was 0.3 eV from the measured one on average and up to 1.1 eV off, and five vacancies other than O's in compounds with a gap were 0.2 to 1.1 eV too low; no alloy or metallic compound was checked, and of magnetic compounds only two oxides, whose O vacancies were 0.3 and 0.9 eV too high."}, "notes": ["It is in a supercell of 72 atoms that repeats every 11.7 Å.", "In the compound the chemical potential of Se is at most its element's, and wherever it is lower, the vacancy costs less by as much.", "Only the neutral defect was calculated, though in a crystal with a gap a charged one may cost less.", "The remaining notes are on the crystal's structure and ground state.", "The gap in r²SCAN is typically 20 to 30% too narrow, by our tests."], "caution": "The crystal's structure or ground state is in some doubt; see the notes after the results.", "values": {"formation_energy_with_its_atom_put_in_its_element_eV": 3.6, "the_same_with_no_atom_moved_eV": 4.5, "element_as": "trigonal Se (space group P3_121)", "change_of_net_moment_muB": 0.0}, "structure": {"cell": {"a": 3.903, "c": 6.411}, "sites": [["Zn", "1a", 0, 0, 0], ["Zn", "1b", "1/3", "2/3", 0.4775], ["Se", "1a", 0, 0, 0.6166], ["S", "1b", "1/3", "2/3", 0.1136]], "relaxed_in": "r²SCAN", "starting_structure": "a calculated one from the Open Quantum Materials Database"}, "ground_state": {"method": "r²SCAN", "program": "dft", "energy_above_hull_meV_per_atom": 16, "magnetic_order": "none"}, "notes_on_the_results": {"notes": ["Relaxing moves the nearest atoms: 4 Zn by between 0.55 Å inwards and 0.52 Å outwards. The distances that shorten by 0.4 Å or more, to under 3.6 Å, are 3 Zn–Zn from 3.90 to 2.88 Å and 1 Se–Zn from 3.95 to 3.34 Å.", "The crystal's gap in r²SCAN is 2.08 eV, and the vacancy leaves no level deep in it, and no free electrons or holes. Its filled levels lie in the valence band or near it, so any electrons that it frees lie that low, which doesn't rule out a deep donor.", "A learned potential (PET-OMat) gave DFT its first guess, and found no other low minimum by pushing the atoms around this vacancy. From the undistorted crystal, DFT reached the same energy.", "The remaining notes are on the crystal's structure and ground state.", "Another structure of this formula, one from the Materials Project in space group P-4m2, lies 6 meV per atom below the crystal."]}, "run_times": {"this_property": ["The learned potential PET-OMat, relaxations of a supercell with a vacancy (71 atoms, 1 defect position): 63 s on 16 vCPUs (AMD EPYC).", "r²SCAN relaxation in a fixed cell, 3 runs (9 k-points): from 41 s (71 atoms, 4 steps) to 80 s (71 atoms, 9 steps) on 16 vCPUs (AMD EPYC), summing to 2.8 min.", "r²SCAN single point, 6 runs (71 atoms): from 22 s (9 k-points) to 60 s (9 k-points, spin-polarised) on 16 vCPUs (AMD EPYC), summing to 4.5 min.", "r²SCAN single point, 2 runs (4 atoms): 13 s (162 k-points) and 16 s (324 k-points) on 4 vCPUs (AMD EPYC).", "Together these used 2.3 vCPU-hours.", "Its runs, timed or not, include those on the perfect crystal, but not any shared ones behind its element's energy."]}}